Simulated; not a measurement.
{"formula": "Ca2GaN", "space_group": "Cmcm", "property": "electric field gradients and quadrupole couplings", "method": {"name": "r²SCAN", "program": "dft", "known_error": "In our tests on 74 crystals, 83 quadrupole couplings of various elements lay typically 10% from the measured ones, and within 25% four times in five, though small ones can be far off."}, "notes": ["The gradients are for atoms at rest. Vzz is the tensor's principal value of largest size. A coupling is the size of eQVzz/h, for the isotope's tabulated quadrupole moment Q (Stone, IAEA, INDC(NDS)-0833, 2021). A site's number counts its element's sites in the structure's order."], "caution": "Some of these results are doubtful; see the notes after them.", "structure": {"cell": {"a": 3.495, "b": 19.586, "c": 4.751}, "sites": [["Ca", "4c", 0, 0.1142, 0.25], ["Ca", "4c", 0, 0.2819, 0.25], ["Ga", "4c", 0, 0.4686, 0.25], ["N", "4c", 0, 0.6957, 0.25]], "relaxed_in": "r²SCAN", "starting_structure": "a calculated one, made by putting other elements into a structure from the Materials Project or the Crystallography Open Database and relaxing it with the learned potential PET-OMat"}, "values": {"sites": {"Ca1": {"Vzz_1e21_V_per_m2": 5.19, "asymmetry": 0.37, "isotope": "43Ca", "quadrupole_coupling_size_MHz": 5.12, "highest_NQR_line_MHz": 1.08}, "Ca2": {"Vzz_1e21_V_per_m2": -5.65, "asymmetry": 0.23, "isotope": "43Ca", "quadrupole_coupling_size_MHz": 5.58, "highest_NQR_line_MHz": 1.19}, "Ga": {"Vzz_1e21_V_per_m2": 9.59, "asymmetry": 0.53, "Vzz_axis": "along a", "isotope": "69Ga", "quadrupole_coupling_size_MHz": 39.6, "highest_NQR_line_MHz": 20.7}, "N": {"Vzz_1e21_V_per_m2": -0.81, "asymmetry": 0.17, "isotope": "14N", "quadrupole_coupling_size_MHz": 0.398, "highest_NQR_line_MHz": 0.315}}}, "ground_state": {"method": "r²SCAN", "program": "dft", "energy_above_hull_meV_per_atom": 56, "magnetic_order": "none"}, "notes_on_the_results": {"notes": ["By Löwdin's projections, Ga's p orbital along the axis of Vzz holds 0.59 electrons, and the two across it 0.80 each on average. These counts move charge from anions to cations, so they compare only between sites with like neighbours, and to about 0.03 electron. In our tests such counts followed large changes of a gradient, but not always those of about 10%.", "At Ca1, Ca2 and N, a coarser mesh of k-points may change the gradient by up to a quarter, or by 0.04 × 10²¹ V/m² where it is small."]}, "run_times": {"this_property": ["r²SCAN single point with electric field gradients, 2 runs (8 atoms): 9 s (1,120 k-points) and 19 s (2,500 k-points) on 16 vCPUs (AMD EPYC).", "r²SCAN single point (8 atoms, 560 k-points): 21 s on 4 vCPUs (AMD EPYC).", "Together these used 8.9 vCPU-minutes."]}}